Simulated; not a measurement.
{"formula": "Zr5In3", "space_group": "Cmmm", "property": "relaxed structure and formation energy", "method": {"name": "r²SCAN", "program": "dft", "known_error": "On alloys and other crystals with few anions or none in our tests, it missed measured formation enthalpies by 0.05 eV per atom and volumes by 1.5% on average. Its competing phases and elements may have used any of our builds. Put on one zero, their energies agreed within 0.13 meV per atom in nine of ten, but about one magnetic run in fifty ended in another state."}, "notes": ["A learned potential took the relaxation's first steps, and DFT finished it. No distortion of lower symmetry was looked for, except any that an order of spins or orbitals brings, so the crystal may be unstable against one.", "The hull is built from a list of measured and predicted phases of these elements, in the same method. Most of those were relaxed by a learned potential and then loosely by DFT, which in a few left the potential's cell as it was.", "In our tests the cohesive energies of 22 transition metals missed by 0.4 eV per atom on average, and a compound carries its elements' errors in proportion.", "The states at the Fermi level are averaged over about 0.1 eV.", "A label such as Zr1 counts that element's sites, in the structure's order.", "The formation energy is relative to ω-Zr (lower in r²SCAN than its usual form) and tetragonal In."], "structure": {"cell": {"a": 8.919, "b": 8.935, "c": 4.471}, "sites": [["Zr", "2a", 0, 0, 0], ["Zr", "4e", 0.25, 0.25, 0], ["Zr", "4j", 0, 0.2407, 0.5], ["In", "2b", 0.5, 0, 0], ["In", "4h", 0.2497, 0, 0.5]], "relaxed_in": "r²SCAN", "before_relaxation": {"source": "a calculated one from the Alexandria database", "space_group": "Cmmm", "cell": {"a": 8.892, "b": 9.031, "c": 4.469}, "sites": [["Zr", "2a", 0, 0, 0], ["Zr", "4e", 0.25, 0.25, 0], ["Zr", "4j", 0, 0.2399, 0.5], ["In", "2b", 0.5, 0, 0], ["In", "4h", 0.2505, 0, 0.5]]}}, "values": {"formation_energy_eV_per_atom": -0.317, "energy_above_hull_meV_per_atom": 58, "cohesive_energy_eV_per_atom": 4.77, "band_gap_eV": 0.0, "states_at_fermi_level_per_eV_per_atom": 0.76, "unenhanced_sommerfeld_coefficient_mJ_per_K2_per_mol_of_atoms": 1.79, "density_g_per_cm3": 7.46, "volume_Å3_per_atom": 22.27, "magnetic_order": "none", "dimensions_of_bonding": 3, "is_polar": false, "nearest_neighbours_Å": {"Zr–In": 3.1, "Zr–Zr": 3.1}, "neighbours": {"Zr1": "8 Zr (4 at 3.10 and 4 at 3.16 Å) and 4 In at 3.16 Å [cuboctahedron]", "Zr2": "6 Zr at 3.16 Å and 6 In at 3.16 Å [cuboctahedron]", "Zr3": "6 In (2 at 3.10 and 4 at 3.22 Å) and 6 Zr (2 at 3.10 and 4 at 3.16 Å) [cuboctahedron]", "In1": "8 Zr (4 at 3.16 and 4 at 3.22 Å) and 4 In at 3.16 Å [cuboctahedron]", "In2": "10 Zr (2 at 3.10, 6 at 3.16 and 2 at 3.22 Å) and 2 In at 3.16 Å [cuboctahedron]"}, "lowest_mixture_of_other_formulas": [{"formula": "ZrIn", "space_group": "P4/mmm", "share_of_atoms": 0.5, "formation_energy_eV_per_atom": -0.434, "structure_is_from": "the Materials Project"}, {"formula": "Zr3In", "space_group": "Pm-3m", "share_of_atoms": 0.5, "formation_energy_eV_per_atom": -0.298, "structure_is_from": "the Materials Project"}], "energy_above_that_mixture_meV_per_atom": 49}, "notes_on_the_results": {"notes": ["The crystal lies 58 meV per atom above another structure of this formula, one built by analogy with a form of Zr₅Al₃, in space group I4/mcm. That structure has a formation energy of −0.375 eV per atom and 22.8 Å³ per atom, and is listed with 16 atoms in its primitive cell. On its own mesh of k-points, that structure's gap is zero in r²SCAN.", "No lower state came from starting with parallel or opposed spins. The first, coarse run had moments, which died in the relaxation."]}, "run_times": {"relaxation_and_ground_state": ["The learned potential PET-MAD, first guess at the structure, which DFT may not use (8 atoms): 11 s on 4 vCPUs (AMD EPYC).", "r²SCAN single point, 10 runs (8 atoms): from 6 s (180 k-points, light settings) to 22 s (180 k-points, spin-polarised, light settings) on 4 vCPUs (AMD EPYC), summing to 2.1 min.", "r²SCAN single point, 4 runs (16 atoms, spin-polarised, light settings): from 11 s (90 k-points) to 17 s (100 k-points) on 16 vCPUs (AMD EPYC), summing to 53 s.", "r²SCAN relaxation, 3 runs (8 atoms): from 12 s (512 k-points, 5 steps) to 22 s (216 k-points, spin-polarised, 9 steps) on 16 vCPUs (AMD EPYC), summing to 55 s.", "r²SCAN single point with band energies (8 atoms, 250 k-points, bands at 197 k-points): 10 s on 16 vCPUs (AMD EPYC).", "Together these used 41 vCPU-minutes."]}}